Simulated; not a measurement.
{"formula": "C13H17N3O4", "space_group": "P-1", "property": "Bader charges", "method": {"name": "r²SCAN+rVV10, with Bader's analysis of the density", "program": "our DFT code", "known_error": "In our tests on over 100 crystals, our DFT code's and VASP's mean charges of an element differed by 0.01 e in the median, and by about 0.3 e at most, in perchlorates, where our DFT code's match a calculation with all the electrons."}, "notes": ["Sites are numbered by element in the order of the structure's list, and are given only where an element's atoms differ by 0.05 e or more.", "A Bader charge is not an oxidation state: in a salt it's usually smaller, and in an alloy it also counts how the atoms share the space.", "Our own script averages the atoms' charges, and gives any maximum of the density on a bond between two like atoms of a non-metal or metalloid to those atoms.", "The remaining notes are on the crystal's structure and ground state.", "In a crystal of molecules, the gap in r²SCAN+rVV10 was typically 35 to 45% narrower than by G₀W₀ in our tests."], "values": {"mean_charges_e": {"C": 0.53, "H": 0.11, "O": -1.25, "N": -1.22}, "charges_of_unlike_sites_e": {"C1": 0.27, "C2": -0.04, "C3": -0.1, "C4": 0.24, "C5": 0.02, "C6": 1.06, "C7": 0.31, "C8": 0.0, "C9": 0.26, "C10": 1.94, "C11": 1.24, "C12": 0.33, "C13": 1.31, "H1": 0.08, "H2": 0.1, "H3": 0.1, "H4": 0.09, "H5": 0.05, "H6": 0.06, "H7": 0.15, "H8": 0.07, "H9": 0.53, "H10": 0.05, "H11": 0.06, "H12": 0.06, "H13": 0.09, "H14": 0.05, "H15": 0.09, "H16": 0.09, "H17": 0.09, "O1": -1.25, "O2": -1.21, "O3": -1.28, "O4": -1.25, "N1": -1.1, "N2": -1.28, "N3": -1.28}, "mean_basin_volumes_Å3": {"C": 8.1, "H": 5.6, "O": 17.8, "N": 10.3}}, "structure": {"cell": {"a": 8.004, "b": 9.789, "c": 10.214, "alpha": 116.79, "beta": 111.1, "gamma": 92.03}, "sites": [["C", "2i", 0.0054, 0.1941, 0.4605], ["C", "2i", 0.0293, 0.7625, 0.3047], ["C", "2i", 0.0672, 0.177, 0.6085], ["C", "2i", 0.1076, 0.2795, 0.3019], ["C", "2i", 0.1395, 0.7071, 0.5267], ["C", "2i", 0.1619, 0.6892, 0.3766], ["C", "2i", 0.2706, 0.8918, 0.083], ["C", "2i", 0.3183, 0.7668, 0.6726], ["C", "2i", 0.3229, 0.1963, 0.4753], ["C", "2i", 0.3369, 0.1222, 0.0614], ["C", "2i", 0.3712, 0.6788, 0.75], ["C", "2i", 0.3933, 0.3491, 0.0329], ["C", "2i", 0.4306, 0.913, 0.7278], ["H", "2i", -0.0068, 0.3368, 0.2896], ["H", "2i", 0.0131, 0.7649, 0.196], ["H", "2i", 0.0529, 0.9203, 0.6507], ["H", "2i", 0.0632, 0.1599, 0.2], ["H", "2i", 0.0788, 0.5882, 0.4939], ["H", "2i", 0.1361, 0.9138, 0.0772], ["H", "2i", 0.1752, 0.1171, 0.6354], ["H", "2i", 0.2239, 0.3484, 0.3092], ["H", "2i", 0.2121, 0.3891, 0.553], ["H", "2i", 0.2527, 0.8026, 0.963], ["H", "2i", 0.2753, 0.0711, 0.3869], ["H", "2i", 0.2699, 0.386, 0.044], ["H", "2i", 0.3308, 0.8506, 0.1682], ["H", "2i", 0.3637, 0.2752, 0.9057], ["H", "2i", 0.3816, 0.2123, 0.5965], ["H", "2i", 0.4273, 0.2532, 0.4595], ["H", "2i", 0.4963, 0.548, 0.9107], ["O", "2i", 0.1839, 0.0769, 0.9477], ["O", "2i", 0.268, 0.621, 0.3263], ["O", "2i", 0.2726, 0.5519, 0.7128], ["O", "2i", 0.3881, 0.9967, 0.6644], ["N", "2i", 0.1654, 0.2724, 0.4538], ["N", "2i", 0.3972, 0.0372, 0.1387], ["N", "2i", 0.4555, 0.2614, 0.1178]], "relaxed_in": "r²SCAN+rVV10", "starting_structure": "a measured one from the Crystallography Open Database"}, "ground_state": {"method": "r²SCAN+rVV10", "program": "our DFT code", "energy_above_hull_meV_per_atom": 185, "magnetic_order": "none"}, "notes_on_the_results": {"notes": ["The basins leave out 7% of the cell, where the density is under 0.001 electrons per bohr³.", "The remaining notes are on the crystal's structure and ground state.", "Its volume ends 5% smaller than in the measured structure from which it began. The calculation leaves out thermal and zero-point expansion."]}, "run_times": {"this_property": ["Our DFT code, r²SCAN+rVV10 single point with Bader charges (74 atoms, 64 k-points): 77 s on 16 vCPUs (Intel Xeon)."]}}